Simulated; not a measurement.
{"formula": "TlNiSO4", "space_group": "P2_1/m", "property": "effective masses", "method": {"name": "r²SCAN+U without spin–orbit coupling or phonons, as the bare bands' conductivity masses, averaged over each edge's carriers at 300 K", "program": "The DFT code and BoltzTraP2 26.3.1", "known_error": "We have no test on magnets, whose masses depend strongly on the functional and the U."}, "notes": ["A carrier's mass is the harmonic mean over directions.", "The distance to the next band is the least at one k-point, among the states within 0.1 eV of the edge.", "Spin–orbit coupling on its heavy atoms can change the masses markedly.", "The moments are held in their order, which a real crystal may have lost at 300 K. Another order, even of nearly the same energy, can halve or double a heavy mass.", "These masses can depend strongly on the U, and with the same U two codes differed by a quarter in one of our tests. Real carriers in such a crystal may hop as small polarons, which are left out.", "The remaining notes are on the crystal's structure and ground state.", "In our tests on oxides, the gap in r²SCAN with a U missed measured ones by 0.5 eV on average, and was about as often too wide as too narrow.", "With spin–orbit coupling a gap in r²SCAN+U is usually too narrow, so it needn't be nearer the real one than the gap without.", "r²SCAN+U can choose the wrong magnetic order, or give one to a crystal that really has none."], "caution": "The crystal's structure or ground state is in some doubt; see the notes after the results.", "values": {"electron_mass_mₑ": 0.7, "electron_masses_by_direction_mₑ": {"at 2° from a": 0.29, "along b": 2.1, "at 2° from the normal to the ab plane": 3.3}, "electron_density_of_states_mass_mₑ": 1.2, "effective_density_of_conduction_states_at_300_K_per_cm3": 3.3e+19, "distance_to_the_next_conduction_band_of_its_spin_eV": 0.39, "hole_mass_mₑ": 0.82, "hole_masses_by_direction_mₑ": {"along a": 0.28, "along b": 20, "normal to the ab plane": 36}, "hole_density_of_states_mass_mₑ": 4.7, "effective_density_of_valence_states_at_300_K_per_cm3": 2.5e+20, "distance_to_the_next_valence_band_of_its_spin_eV": 0.01}, "structure": {"cell": {"a": 5.569, "b": 6.331, "c": 6.396, "beta": 100.54}, "sites": [["Tl", "2e", 0.1237, 0.25, 0.2899], ["Ni", "2e", 0.621, 0.25, 0.2946], ["S", "2e", 0.4994, 0.25, 0.7516], ["O", "2e", 0.6191, 0.25, 0.9753], ["O", "2e", 0.6948, 0.25, 0.6213], ["O", "4f", 0.3362, 0.0645, 0.6966]], "relaxed_in": "r²SCAN+U (U = 2.4 eV on Ni)", "starting_structure": "a calculated one from the Alexandria database"}, "ground_state": {"method": "r²SCAN+U", "program": "dft", "energy_above_hull_meV_per_atom": 172, "magnetic_order": "antiferromagnetic"}, "notes_on_the_results": {"notes": ["The magnetic cell is twice as large as the crystal's primitive cell. That folds the bands, so the next band can be the same one, brought from another wavevector.", "The remaining notes are on the crystal's structure and ground state.", "The crystal's relaxation moved far from the starting structure."]}, "run_times": {"this_property": ["r²SCAN+U single point with band energies, 6 runs (28 atoms, 90 k-points, spin-polarised): from 66 s (bands at 61 k-points) to 7.2 min (bands at 320 k-points) on 16 vCPUs (Intel Xeon), summing to 20 min.", "BoltzTraP2, band interpolation and Boltzmann transport (28 atoms, 8 bands, 655 irreducible k-points): 26 s on 4 vCPUs (AMD EPYC).", "Together these used 5.3 vCPU-hours."]}}